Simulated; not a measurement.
{"formula": "VWO4", "space_group": "I4_1md", "property": "shifts of the vibrations at Γ with pressure", "method": {"name": "harmonic modes at Γ, from force constants by displacements in r²SCAN+U, in cells with 2% less and more volume, with the shape and atoms relaxed, in the same magnetic order", "program": "The DFT code, with our own scripts for the modes and their slopes", "known_error": "We haven't tested a magnet's slopes against measurement, but in 14 insulators without moments, half of 62 measured slopes, all under 10 cm⁻¹ per GPa, were met within 0.4."}, "notes": ["A Grüneisen parameter is −d ln ν/d ln V, and a slope is that times the frequency over the bulk modulus, both at zero pressure and 0 K.", "A line whose frequency is imaginary or zero is given no shift.", "In our tests, two codes' Grüneisen parameters differed by up to 0.15 for lines above 170 cm⁻¹, and mostly by up to 0.4 for those from 90 to 150, and none under 90 was compared. For a line near 90 cm⁻¹ that pressure softens fast, they were −5.9 and −4.4.", "Polar modes are taken at their transverse frequencies.", "A negative frequency is an imaginary one.", "Wavevectors q are in the reciprocal axes of the conventional cell.", "The values leave out spin–orbit coupling.", "The remaining notes are on the crystal's structure and ground state.", "The gap in r²SCAN+U may be too narrow, but a U on Mo or W can also open a gap in a crystal that is really a metal.", "The magnetic orders were compared without spin–orbit coupling, which is strong on W, and can change which is lowest.", "r²SCAN+U can choose the wrong magnetic order, or give one to a crystal that really has none."], "caution": "Some of these results are doubtful; see the notes after them.", "values": {"highest_mode_slope_cm-1_per_GPa": null, "highest_mode_gruneisen_parameter": null, "least_gruneisen_parameter_of_modes_from_50_cm-1": null, "modes": [{"frequency_cm-1": -103, "symmetry": "E", "allowed_in": "Raman and infrared", "gruneisen_parameter": null, "slope_cm-1_per_GPa": null, "kinetic_energy_and_motion": "O 74%; stretches W–O and V–O"}, {"frequency_cm-1": 142, "symmetry": "E", "allowed_in": "Raman and infrared", "gruneisen_parameter": null, "slope_cm-1_per_GPa": null, "kinetic_energy_and_motion": "W 55%, O 28%, V 17%"}, {"frequency_cm-1": 144, "symmetry": "B1", "allowed_in": "Raman", "gruneisen_parameter": null, "slope_cm-1_per_GPa": null, "kinetic_energy_and_motion": "W 82%"}, {"frequency_cm-1": 158, "symmetry": "B2", "allowed_in": "Raman", "gruneisen_parameter": null, "slope_cm-1_per_GPa": null, "kinetic_energy_and_motion": "O 100%"}, {"frequency_cm-1": 217, "symmetry": "E", "allowed_in": "Raman and infrared", "gruneisen_parameter": null, "slope_cm-1_per_GPa": null, "kinetic_energy_and_motion": "O 37%, W 37%, V 26%"}, {"frequency_cm-1": 257, "symmetry": "E", "allowed_in": "Raman and infrared", "gruneisen_parameter": null, "slope_cm-1_per_GPa": null, "kinetic_energy_and_motion": "O 68%, V 18%"}, {"frequency_cm-1": 268, "symmetry": "A1", "allowed_in": "Raman and infrared", "gruneisen_parameter": null, "slope_cm-1_per_GPa": null, "kinetic_energy_and_motion": "O 74%, W 24%; stretches W–O"}, {"frequency_cm-1": 274, "symmetry": "B2", "allowed_in": "Raman", "gruneisen_parameter": null, "slope_cm-1_per_GPa": null, "kinetic_energy_and_motion": "O 100%"}, {"frequency_cm-1": 281, "symmetry": "A2", "allowed_in": "neither Raman nor infrared", "gruneisen_parameter": null, "slope_cm-1_per_GPa": null, "kinetic_energy_and_motion": "O 100%"}, {"frequency_cm-1": 284, "symmetry": "E", "allowed_in": "Raman and infrared", "gruneisen_parameter": null, "slope_cm-1_per_GPa": null, "kinetic_energy_and_motion": "O 65%, V 35%"}, {"frequency_cm-1": 339, "symmetry": "E", "allowed_in": "Raman and infrared", "gruneisen_parameter": null, "slope_cm-1_per_GPa": null, "kinetic_energy_and_motion": "V 68%, O 18%"}, {"frequency_cm-1": 372, "symmetry": "B1", "allowed_in": "Raman", "gruneisen_parameter": null, "slope_cm-1_per_GPa": null, "kinetic_energy_and_motion": "V 79%"}, {"frequency_cm-1": 374, "symmetry": "A1", "allowed_in": "Raman and infrared", "gruneisen_parameter": null, "slope_cm-1_per_GPa": null, "kinetic_energy_and_motion": "V 66%, O 22%"}, {"frequency_cm-1": 400, "symmetry": "A2", "allowed_in": "neither Raman nor infrared", "gruneisen_parameter": null, "slope_cm-1_per_GPa": null, "kinetic_energy_and_motion": "O 100%"}, {"frequency_cm-1": 447, "symmetry": "B1", "allowed_in": "Raman", "gruneisen_parameter": null, "slope_cm-1_per_GPa": null, "kinetic_energy_and_motion": "O 92%; stretches V–O"}, {"frequency_cm-1": 454, "symmetry": "E", "allowed_in": "Raman and infrared", "gruneisen_parameter": null, "slope_cm-1_per_GPa": null, "kinetic_energy_and_motion": "O 99%; stretches W–O"}, {"frequency_cm-1": 524, "symmetry": "E", "allowed_in": "Raman and infrared", "gruneisen_parameter": null, "slope_cm-1_per_GPa": null, "kinetic_energy_and_motion": "O 93%; stretches V–O"}, {"frequency_cm-1": 539, "symmetry": "A1", "allowed_in": "Raman and infrared", "gruneisen_parameter": null, "slope_cm-1_per_GPa": null, "kinetic_energy_and_motion": "O 85%; stretches V–O"}, {"frequency_cm-1": 560, "symmetry": "B1", "allowed_in": "Raman", "gruneisen_parameter": null, "slope_cm-1_per_GPa": null, "kinetic_energy_and_motion": "O 97%; stretches W–O"}, {"frequency_cm-1": 587, "symmetry": "E", "allowed_in": "Raman and infrared", "gruneisen_parameter": null, "slope_cm-1_per_GPa": null, "kinetic_energy_and_motion": "O 96%; stretches W–O"}, {"frequency_cm-1": 632, "symmetry": "A1", "allowed_in": "Raman and infrared", "gruneisen_parameter": null, "slope_cm-1_per_GPa": null, "kinetic_energy_and_motion": "O 98%; stretches W–O and V–O"}, {"frequency_cm-1": 662, "symmetry": "B1", "allowed_in": "Raman", "gruneisen_parameter": null, "slope_cm-1_per_GPa": null, "kinetic_energy_and_motion": "O 99%; stretches V–O"}, {"frequency_cm-1": 743, "symmetry": "A1", "allowed_in": "Raman and infrared", "gruneisen_parameter": null, "slope_cm-1_per_GPa": null, "kinetic_energy_and_motion": "O 99%; stretches W–O and V–O"}, {"frequency_cm-1": 836, "symmetry": "B1", "allowed_in": "Raman", "gruneisen_parameter": null, "slope_cm-1_per_GPa": null, "kinetic_energy_and_motion": "O 100%; stretches W–O"}], "bulk_modulus_GPa": 232, "percent_change_of_axes_for_1_percent_of_volume": {"a": 0.38, "c": 0.24}}, "structure": {"cell": {"a": 6.457, "c": 6.288}, "sites": [["V", "4a", 0, 0, 0], ["W", "4a", 0, 0, 0.4857], ["O", "8b", 0, 0.2037, 0.7487], ["O", "8b", 0, 0.194, 0.2487]], "relaxed_in": "r²SCAN+U (U = 1 eV on V and 3 eV on W)", "starting_structure": "a calculated one from the Alexandria database"}, "ground_state": {"method": "r²SCAN+U", "program": "dft", "energy_above_hull_meV_per_atom": 22, "magnetic_order": "ferromagnetic"}, "notes_on_the_results": {"notes": ["Those differ slightly, which adds to the error of any difference between the runs, and can by itself fail a check.", "In frozen waves, with the same functional and other k-points, the mode nearest to the one at 103i cm⁻¹ lies at 85i, so that frequency is doubtful.", "The lines at 257 and 284 cm⁻¹ move too unevenly on the two sides to have a single slope. Squeezing and stretching give Grüneisen parameters of −3.02 and −0.55 at 257 cm⁻¹; −1.57 and −0.71 at 284 cm⁻¹. Any other figure for such a line is the mean of the two sides', and counts as no value.", "An imaginary frequency means that in r²SCAN+U the crystal would distort along that vibration. Moving the atoms along the vibration at 103i cm⁻¹ would lower the space group to Cc or Cm, or further, depending on how its components are combined.", "No shift counts as a value, since the structure is unstable as calculated.", "Its harmonic spectrum, by frozen waves, has a mode of 491i cm⁻¹ at the zone-boundary point q = (0, 0, 1), so the crystal may distort at 0 K, and all of this is for the undistorted structure. With a Hubbard U, so large an imaginary mode, beside unusually noisy force constants, may mean that the electrons' calculated state is itself unstable, or nearly so, to an order of charges or orbitals that its cell or symmetry leaves out. It then doesn't show that the real crystal distorts. The numbers here are for that same state, and may be far off.", "The remaining notes are on the crystal's structure and ground state.", "The crystal lies 22 meV per atom above another structure of this formula, one built by analogy with a form of CrWO₄, in space group Cmmm.", "The gap depends on the magnetic order: on the k-points of the final runs in r²SCAN+U, an order with opposed spins at +3.9 meV per V or W atom has a gap about 0.5 eV wider than the given order's."]}, "run_times": {"this_property": ["r²SCAN+U relaxation in a fixed cell, 5 runs (12 atoms, 256 k-points, spin-polarised): from 11 s (1 step) to 26 s (5 steps) on 16 vCPUs (AMD EPYC), summing to 97 s.", "r²SCAN+U finite-difference Γ-point phonons with their ground state, 2 runs (12 atoms, 256 k-points, spin-polarised): 2.9 to 11 min each on 16 vCPUs.", "r²SCAN+U finite-difference Γ-point phonons with their ground state (12 atoms, 256 k-points, spin-polarised): 11 min on 16 vCPUs (Intel Xeon).", "Together these used 7.1 vCPU-hours."]}}